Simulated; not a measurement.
{"formula": "La2Au3InAl4", "space_group": "P-4m2", "property": "plasma frequency and Fermi velocity", "method": {"name": "r²SCAN", "program": "The DFT code and BoltzTraP2 26.3.1", "known_error": "In our tests on 28 metals, its plasma frequencies missed the measured ones by 13% in the median and were mostly too high, most of all in the magnets Fe and FeSn, at 1.7 and 2.6 times the measured."}, "notes": ["BoltzTraP2 interpolated the bands from 252 irreducible k-points. The sums over the Fermi surface are at 300 K, without spin–orbit coupling. The plasma frequency is Drude's, unscreened. All electrons are taken to have one mean free path λ, which isn't calculated. Correlations that make electrons heavier are left out."], "values": {"plasma_frequency_eV": 4.58, "rms_fermi_velocity_1e5_m_per_s": 6.66, "resistivity_times_mean_free_path_1e-16_ohm_m2": 16.7, "lowest_plasma_frequency_eV": 3.12, "highest_plasma_frequency_eV": 5.16, "resistivity_times_mean_free_path_along_best_axis_1e-16_ohm_m2": 13.3, "resistivity_times_mean_free_path_along_worst_axis_1e-16_ohm_m2": 34.7}, "structure": {"cell": {"a": 4.444, "c": 10.8}, "sites": [["La", "2g", 0, 0.5, 0.2552], ["Au", "1a", 0, 0, 0], ["Au", "2g", 0, 0.5, 0.6236], ["In", "1b", 0.5, 0.5, 0], ["Al", "1c", 0.5, 0.5, 0.5], ["Al", "1d", 0, 0, 0.5], ["Al", "2g", 0, 0.5, 0.855]], "relaxed_in": "r²SCAN", "starting_structure": "a calculated one from the Alexandria database"}, "ground_state": {"method": "r²SCAN", "program": "dft", "energy_above_hull_meV_per_atom": 0, "magnetic_order": "none"}, "notes_on_the_results": {"notes": ["The plasma frequency is 5.16 eV in the ab plane and 3.12 along c, with a root mean square of 4.58. On their own k-mesh, these sums have 0.39 states per eV and atom at the Fermi level.", "The resistivity times λ is 13.3 × 10⁻¹⁶ Ω m² in the ab plane and 34.7 along c, with a harmonic mean of 16.7."]}, "run_times": {"this_property": ["r²SCAN single point with band energies (10 atoms, 200 k-points, bands at 50 k-points): 27 s on 4 vCPUs (AMD EPYC).", "r²SCAN single point with band energies (10 atoms, 200 k-points, bands at 105 k-points): 16 s on 16 vCPUs (AMD EPYC).", "BoltzTraP2, band interpolation and Boltzmann transport, 3 runs (10 atoms, 5 bands): from 6 s (252 irreducible k-points) to 8 s (50 irreducible k-points) on 4 vCPUs (AMD EPYC), summing to 21 s.", "r²SCAN single point with band energies, 3 runs (10 atoms, 200 k-points): from 20 s (bands at 252 k-points) to 35 s (bands at 320 k-points) on 16 vCPUs (AMD EPYC), summing to 83 s.", "Together these used 30 vCPU-minutes."]}}